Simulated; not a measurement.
{"formula": "PdAsS", "space_group": "Pmn2_1", "property": "optical response and colour of a metal", "method": {"name": "r²SCAN", "program": "dft", "known_error": "In our tests on 21 metals, its reflectance near 633 nm missed the measured one by 4 percentage points in the median, but by 19 to 28 in copper, TiN and AuAl₂, and in an earlier test by 38 in VN."}, "notes": ["The spectrum is that of independent particles, without local fields or spin–orbit coupling. The free electrons' damping isn't calculated, but taken as 0.1 eV. The transitions between bands are smeared by 0.1 eV, and their lifetimes, which would smooth peaks and dips, are left out.", "A reflectance is a flat surface's at normal incidence, and the colour is that of its mirror reflection in daylight. They and ε are means over polarisations. The film is free-standing and has that mean ε, and the sunlight is AM1.5G. The sphere is far smaller than the wavelength, and a value for a range is a mean over photon energy. The dip is the lowest clear local minimum from 390 to 750 nm, and its place is only rough.", "The lowest plasmon is taken as the first energy at which ε₁ rises through zero with an ε₂ under 2, or under 5 if that zero is sharp. The strongest peak of energy loss can lie far higher. Over 8 eV ε₁ often grazes zero, so the plasmon can be many eV wide, and another zero could have counted. Its energy hasn't been tested against measurement."], "caution": "The crystal's structure or ground state is in some doubt; see the notes after the results.", "structure": {"cell": {"a": 3.814, "b": 4.897, "c": 5.932}, "sites": [["Pd", "2a", 0, 0.2461, 0], ["As", "2a", 0, 0.0543, 0.3863], ["S", "2a", 0, 0.4286, 0.612]], "relaxed_in": "r²SCAN", "starting_structure": "a calculated one from the Alexandria database"}, "values": {"unscreened_plasma_energy_of_free_electrons_eV": 4.01, "least_unscreened_plasma_energy_over_polarisations_eV": 3.67, "polarisation_of_plasmon_and_onset": "along c", "lowest_plasmon_eV": 19.44, "interband_onset_eV": null, "reflectance_percent": {"450 nm": 47, "550 nm": 45, "633 nm": 40, "650 nm": 41}, "permittivity_at_633_nm": {"ε1": 6.5, "ε2": 12}, "dip_in_reflectance": {"wavelength_nm": 630, "reflectance_percent": 40}, "interband_ε2": {"0.5 eV": 23, "0.75 eV": 31, "1 eV": 16, "1.25 eV": 14, "1.5 eV": 13, "2 eV": 12, "3 eV": 14, "5 eV": 5.9}, "colour_CIELAB": {"L*": 72, "a*": -3, "b*": -4, "C*": 5}, "sunlight_absorbed_by_an_opaque_piece_percent": 51, "daylight_through_a_10_nm_film_percent": 28, "width_of_hyperbolic_range_eV": 0.0, "absorption_of_a_small_sphere_in_water_um2_per_um3": {"400 to 700 nm": 14, "700 to 1350 nm": 8.1}, "mean_interband_ε2_from_800_to_2500_nm": 20}, "ground_state": {"method": "r²SCAN", "program": "dft", "energy_above_hull_meV_per_atom": 26, "magnetic_order": "none"}, "notes_on_the_results": {"notes": ["The free electrons' plasma energy is 4.01 eV (3.8 along a, 3.7 along b and 4.5 along c). The plasmon is given for light polarised along c, where the crystal conducts best. That polarisation's ε₁ first rises through zero at 1.26 eV, but with an ε₂ of 15 that is too damped to count as a plasmon. The lowest zero that is sharp, or has little loss, is the plasmon at 19.44 eV.", "Up to 8 eV, the mean ε₂ of the transitions between bands has local peaks of 36 at 0.7 eV and 17 at 2.4 eV. For light polarised along c, the ε₂ of the transitions between bands is already over 1 at 0.3 eV, the lowest energy that is looked at, so no onset is given. A clear window, in which it stays under 1 just above the plasmon, is looked for only where the plasmon lies under 5 eV.", "At 633 nm, by axis, ε is 2.1 + 11i along a, 8.8 + 16i along b and 8.4 + 9.2i along c. Depending on the polarisation, it reflects 40% along a, 45% along b and 35% along c, a contrast of 10 points.", "The absorption of a small sphere of it in water has no strong, clear peak between 0.5 and 5 eV, but rises to 69 μm² per μm³ by 5 eV. The sphere's plasmon needs ε₁ near −3.5 and a small ε₂.", "From 4.42 eV to 5.39 eV, ε₁ is negative for one polarisation and positive for another, and that is the widest of several such stretches. But to count as hyperbolic it has to be larger in size than ε₂ in both, and no such range is 0.05 eV wide. Within that stretch it comes nearest at 4.77 eV, where ε is −0.73 + 6.1i along a, 1.6 + 6.8i along b and −1.6 + 6.8i along c.", "The remaining notes are on the crystal's structure and ground state.", "The crystal lies 26 meV per atom above another structure of this formula, a measured one (COD 9012262) in space group P2_13."]}, "run_times": {"this_property": ["r²SCAN single point with independent-particle optics (6 atoms, 540 k-points, 270-point k-mesh for the optics, 83 bands, k·p interpolation between the k-points): 82 s on 4 vCPUs (Intel Xeon)."]}}